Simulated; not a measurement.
{"formula": "TaPd3", "space_group": "I4/mmm", "property": "electron–phonon coupling and superconductivity", "method": {"name": "Harmonic phonons and their coupling to the electrons by linear response in r²SCAN, without spin–orbit coupling, and then the isotropic Eliashberg equations, with an assumed μ* of 0.13, the conventional value (arXiv:cond-mat/9604124), which we take at the phonons' root mean square energy", "program": "dft", "known_error": "In our tests on 39 superconductors it gave 0.3 to 5.5 times the measured transition temperature, and typically 1.3 times, on 20 its λ was typically 1.5 times the value inferred from experiment, and a few metals that hardly superconduct, or don't, got transitions of up to 12 K."}, "notes": ["The mesh of phonons stands for a supercell 11 Å wide. The electrons' smearing of 0.4 eV, with which the phonons were calculated, can hide a weak charge-density wave. For the sums over the Fermi surface, the phonons and their coupling were interpolated onto a much denser mesh.", "Spin–orbit coupling is left out, which may matter with Ta.", "A transition temperature of zero means that none was found down to 0.1 K."], "structure": {"cell": {"a": 3.894, "c": 8.007}, "sites": [["Ta", "2a", 0, 0, 0], ["Pd", "2b", 0, 0, 0.5], ["Pd", "4d", 0, 0.5, 0.25]], "relaxed_in": "r²SCAN", "starting_structure": "a measured one from the Crystallography Open Database"}, "values": {"electron_phonon_coupling_lambda": 0.18, "lambda_by_the_element_that_moves": {"Ta": 0.06, "Pd": 0.12}, "three_lowest_branches_share_of_lambda_percent": 34, "most_strongly_coupled_share_of_the_zone_that_gives_half_of_lambda_percent": 44, "superconducting_temperature_K": 0.0, "superconducting_temperature_at_other_mu_star_K": {"0.10": 0, "0.16": 0}, "superconducting_temperature_anisotropic_K": 0.0, "sommerfeld_coefficient_with_phonon_enhancement_mJ_per_K2_per_mol_of_formula_units": 3.7, "states_of_both_spins_at_fermi_level_per_eV_per_atom": 0.33, "plasma_energy_eV": 4.6, "root_mean_square_fermi_speed_1e6_m_per_s": 0.61, "coupling_weighted_logarithmic_mean_phonon_energy_meV": 15, "coupling_weighted_root_mean_square_phonon_energy_meV": 17, "lambda_times_mean_square_phonon_energy_meV2": 51, "phonon_energy_below_which_half_of_lambda_lies_meV": 16, "highest_phonon_energy_meV": 29}, "ground_state": {"method": "r²SCAN", "program": "dft", "energy_above_hull_meV_per_atom": 0, "magnetic_order": "none"}, "notes_on_the_results": {"notes": ["With an eighth of the points on the mesh for the Fermi surface, λ comes out 1% lower. The full mesh's density of states is within 3% of the converged one. The phonons' own mesh wasn't refined. At q = (0.5, 0, 0.5) in the reciprocal axes of the cell that is given, where a distortion would double the primitive cell, the phonons are merely interpolated, so an instability there could be missed."]}, "run_times": {"this_property": ["r²SCAN single point (4 atoms, 128 k-points): 5 s on 4 vCPUs (AMD EPYC).", "r²SCAN relaxation (4 atoms, 600 k-points, 4 steps): 8 s on 4 vCPUs (AMD EPYC).", "r²SCAN relaxation (4 atoms, 3,456 k-points, 3 steps): 8 s on 16 vCPUs (AMD EPYC).", "r²SCAN DFPT electron–phonon coupling with its ground state, Boltzmann resistivity and Eliashberg equations (4 atoms, 432 k-points, 16-point q-mesh, 8,192-point fine k- and q-mesh): 64 min on 16 vCPUs (AMD EPYC).", "Together these used 17 vCPU-hours."]}}